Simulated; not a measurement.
{"formula": "Ba2Ni3Ga5", "space_group": "Ibam", "property": "relaxed structure and formation energy", "method": {"name": "r²SCAN", "program": "dft", "known_error": "On alloys and other crystals with few anions or none in our tests, it missed measured formation enthalpies by 0.05 eV per atom and volumes by 1.5% on average. Its competing phases and elements may have used any of our builds. Put on one zero, their energies agreed within 0.13 meV per atom in nine of ten, but about one magnetic run in fifty ended in another state."}, "notes": ["The hull is built from a list of measured and predicted phases of these elements, in the same method. Most of those were relaxed by a learned potential and then loosely by DFT, which in a few left the potential's cell as it was.", "In our tests the cohesive energies of 22 transition metals missed by 0.4 eV per atom on average, and a compound carries its elements' errors in proportion.", "The states at the Fermi level are averaged over about 0.1 eV.", "A label such as Ni1 counts that element's sites, in the structure's order.", "The formation energy is relative to bcc Ba, ferromagnetic fcc Ni and α-Ga.", "Our list of phases has no other structure of this formula, so none was compared."], "structure": {"cell": {"a": 11.189, "b": 12.519, "c": 5.792}, "sites": [["Ba", "8j", 0.231, 0.3634, 0], ["Ni", "4a", 0, 0, 0.25], ["Ni", "8j", 0.0846, 0.6363, 0], ["Ga", "4b", 0.5, 0, 0.25], ["Ga", "8g", 0, 0.2242, 0.25], ["Ga", "8j", 0.1321, 0.0952, 0]], "relaxed_in": "r²SCAN", "before_relaxation": {"source": "a guess, made by putting other elements into a known structure and scaling its cell", "space_group": "Ibam", "cell": {"a": 10.488, "b": 12.562, "c": 6.033}, "sites": [["Ba", "8j", 0.2327, 0.3685, 0], ["Ni", "4a", 0, 0, 0.25], ["Ni", "8j", 0.1076, 0.6351, 0], ["Ga", "4b", 0.5, 0, 0.25], ["Ga", "8g", 0, 0.2257, 0.25], ["Ga", "8j", 0.1467, 0.1048, 0]]}}, "values": {"formation_energy_eV_per_atom": -0.33, "energy_above_hull_meV_per_atom": 154, "cohesive_energy_eV_per_atom": 3.55, "band_gap_eV": 0.0, "states_at_fermi_level_per_eV_per_atom": 0.55, "unenhanced_sommerfeld_coefficient_mJ_per_K2_per_mol_of_atoms": 1.3, "density_g_per_cm3": 6.54, "volume_Å3_per_atom": 20.28, "magnetic_order": "none", "dimensions_of_bonding": 3, "is_polar": false, "nearest_neighbours_Å": {"Ni–Ga": 2.39, "Ba–Ga": 3.28}, "neighbours": {"Ba": "10 Ga at 3.28 to 3.54 Å and 4 Ni (2 at 3.33, 1 at 3.51 and 1 at 3.53 Å)", "Ni1": "6 Ga (4 at 2.39 and 2 at 2.81 Å) and 2 Ni at 2.90 Å", "Ni2": "4 Ga (2 at 2.43 and 2 at 2.46 Å), 4 Ba (2 at 3.33, 1 at 3.51 and 1 at 3.53 Å) and 2 Ni at 3.46 Å [1 more Ga at 3.21 Å]", "Ga1": "4 Ni at 2.43 Å, 2 Ga at 2.90 Å and 4 Ba at 3.42 Å", "Ga2": "3 Ni (2 at 2.46 and 1 at 2.81 Å), 4 Ga (2 at 2.62 and 2 at 2.90 Å) and 4 Ba (2 at 3.44 and 2 at 3.51 Å) [1 more Ga at 3.45 Å]", "Ga3": "2 Ni at 2.39 Å, 2 Ga at 2.62 Å and 4 Ba (1 at 3.28, 2 at 3.32 and 1 at 3.54 Å) [1 more Ni at 3.21 Å]"}, "lowest_mixture_of_other_formulas": [{"formula": "BaNi2Ga3", "space_group": "Cmcm", "share_of_atoms": 0.9, "formation_energy_eV_per_atom": -0.483, "structure_is_by_analogy": true}, {"formula": "Ba8Ga7", "space_group": "P2_13", "share_of_atoms": 0.058, "formation_energy_eV_per_atom": -0.468, "structure_is_from": "the Materials Project"}, {"formula": "Ba5Ga6", "space_group": "P6_3/mcm", "share_of_atoms": 0.042, "formation_energy_eV_per_atom": -0.515, "structure_is_from": "the Materials Project"}], "energy_above_that_mixture_meV_per_atom": 154}, "notes_on_the_results": {"notes": ["DFT reaches this structure both by itself and after a learned potential has taken the relaxation's first steps. No distortion of lower symmetry was looked for, except any that an order of spins or orbitals brings, so the crystal may be unstable against one.", "No lower state came from starting with parallel or opposed spins. The first, coarse run had moments, which died in the relaxation."]}, "run_times": {"relaxation_and_ground_state": ["The learned potential PET-OMat, first guess at the structure, which DFT may not use (20 atoms): 9 s on 4 vCPUs (Intel Xeon).", "r²SCAN single point, 4 runs (20 atoms): from 24 s (96 k-points, light settings) to 48 s (32 k-points, spin-polarised) on 4 vCPUs (Intel Xeon), summing to 2.4 min.", "r²SCAN single point, 8 runs: from 19 s (20 atoms, 96 k-points, spin-polarised, light settings) to 71 s (40 atoms, 48 k-points, spin-polarised, light settings) on 16 vCPUs, summing to 5.2 min.", "r²SCAN relaxation, 4 runs (20 atoms): from 13 s (45 k-points, 2 steps) to 3.0 min (135 k-points, spin-polarised, 7 steps) on 16 vCPUs (Intel Xeon), summing to 4.4 min.", "r²SCAN single point with band energies (20 atoms, 144 k-points, bands at 117 k-points): 39 s on 16 vCPUs (Intel Xeon).", "Together these used 2.9 vCPU-hours."]}}